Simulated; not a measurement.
{"formula": "Pb2ZrTiO6", "space_group": "R3m", "property": "a dopant's or impurity's charge states, levels and formation energy", "of": {"defect": "Cd on Zr's site"}, "series": ["Guests on Zr's site in Pb2ZrTiO6 (R3m)", "Cd on Zr's site in different crystals"], "results": {"r²SCAN": {"method": {"name": "r²SCAN supercell at one k-point, searched from several starting structures in PBEsol, corrected for its size, and set against HSE06's band edges", "program": "VASP 6.6.1 for the supercells and the alignment of the band edges, and our DFT code for the host's permittivities, gap in HSE06 and competing phases, with our own scripts for the search, the relaxations and the size correction", "known_error": "As it's run here, against 16 measured levels of s and p elements on a site (12 in Si or Ge), this method was 0.09 eV off on average, or 7% of the gap (34% at worst), where guessing mid-gap is 31% off. That passed our mark. It gave no value for 2 more. The tests of the method as it's run here weren't blind: the calculation, and our rules for which values count, were refined after results on those cases had been seen, though nothing was fitted to them. Formation energies were checked only for 8 interstitial 3d metals in Si, and were 0.43 eV (16%) from measured ones on average, and mostly too low.", "formation_energies": "They are VASP's, and aren't shifted to our DFT code's, since no repeat in that code gave one. Only one of the host's elements is set by our DFT code's formation energy of the host. VASP's PAW files here are lighter, and on 247 binary compounds such files' formation energies differed from our DFT code's by 2% on average, but by up to 0.6 eV an ion in oxides."}, "values": {"stable_charges": null, "transition_levels": null, "formation_energy_with_fermi_level_at_valence_band_top_eV": null, "formation_energy_with_fermi_level_in_mid_gap_eV": null}}, "HSE06": {"method": {"name": "HSE06 supercell at one k-point, with the atoms relaxed from where r²SCAN left them after a search in PBEsol, and also from where the other hybrid did, and corrected for its size", "program": "Our DFT code, after the semilocal runs in VASP 6.6.1, with our own scripts for the search, the relaxations and the size correction", "known_error": "As it's run here, against 18 measured levels of s and p elements on a site (13 in Si or Ge), this method was 0.08 eV off on average, or 9% of the gap (36% at worst), and mostly too high, where guessing mid-gap is 32% off. That passed our mark. The tests of the method as it's run here weren't blind: the calculation, and our rules for which values count, were refined after results on those cases had been seen, though nothing was fitted to them."}, "values": {"stable_charges": null, "transition_levels": null}}, "DD-RSH-CAM": {"method": {"name": "DD-RSH-CAM supercell at one k-point, with the atoms relaxed from where r²SCAN left them after a search in PBEsol, and corrected for its size", "program": "Our DFT code, after the semilocal runs in VASP 6.6.1, with our own scripts for the search, the relaxations and the size correction", "known_error": "As it's run here, against 16 measured levels of s and p elements on a site (13 in Si or Ge), this method was 0.10 eV off on average, or 10% of the gap (42% at worst), and mostly too high, where guessing mid-gap is 31% off. That passed our mark. It gave no value for 2 more. The tests of the method as it's run here weren't blind: the calculation, and our rules for which values count, were refined after results on those cases had been seen, though nothing was fitted to them."}, "values": {"stable_charges": null, "transition_levels": null}}}, "agreement": "No functional gave this defect settled charges or levels, so there are none to compare.", "explaining_quantities": {"about": "These are for the first supercell, and the charges that came out stable, except those whose energy is only an estimate. Each functional relaxes from the last one's structure, and stops once it's predicted to gain under 8 meV more (16 in r²SCAN, after its first step), so distances may be a few hundredths of an Å off its own minimum, or still the last one's. One k-point can split bonds that should be equal, by as much as 6% for a soft centre in a narrow gap, and so a splitting of that size doesn't show a real distortion. A guest's move off its site may be false too. Orbitals are Kohn–Sham ones at the supercell's one k-point, which misses the band edges, and count from that functional's own valence-band top with no correction for the cell's charge, so they aren't transition levels. The nearest atoms needn't all be bonded.", "host_band_edges_on_r²SCAN's_structure_with_the_mean_potentials_aligned": {"r²SCAN": {"valence_band_top_eV": 0.0, "conduction_band_bottom_eV": 2.99}, "HSE06": {"valence_band_top_eV": -0.43, "conduction_band_bottom_eV": 3.45}}, "r²SCAN": {"moments_and_shares": "within VASP's atomic spheres", "nearest_atoms_of_the_replaced_atom_Å": {"O": [2.02, 2.02, 2.02, 2.19, 2.19, 2.2]}, "by_charge": {"+2": {"is_settled": false, "nearest_atoms_Å": {"O": [2.11, 2.22, 2.24, 2.27, 2.32, 2.48]}, "guest_off_its_site_Å": 0.19, "largest_move_of_a_host_atom_Å": 1.8, "the_cell's_moment_μB": 0, "highest_filled_orbital": {"eV": -0.03, "percent_on_the_guest": 0}, "lowest_empty_orbital": {"eV": 1.45, "percent_on_the_guest": 0}}, "-2": {"is_settled": false, "nearest_atoms_Å": {"O": [2.15, 2.18, 2.23, 2.25, 2.34, 2.37]}, "guest_off_its_site_Å": 0.11, "largest_move_of_a_host_atom_Å": 0.38, "the_cell's_moment_μB": 0, "highest_filled_orbital": {"eV": -0.16, "percent_on_the_guest": 1}, "lowest_empty_orbital": {"eV": 3.16, "percent_on_the_guest": 0}}}}, "HSE06": {"moments_and_shares": "Hirshfeld's and Voronoi's, in our DFT code", "nearest_atoms_of_the_replaced_atom_Å": {"O": [2.0, 2.01, 2.01, 2.21, 2.21, 2.22]}, "by_charge": {"+2": {"is_settled": false, "nearest_atoms_Å": {"O": [2.11, 2.23, 2.23, 2.27, 2.33, 2.48]}, "guest_off_its_site_Å": 0.17, "largest_move_of_a_host_atom_Å": 1.8, "the_cell's_moment_μB": 0, "highest_filled_orbital": {"eV": -0.11, "percent_on_the_guest": 0}, "lowest_empty_orbital": {"eV": 2.4, "percent_on_the_guest": 1}}, "-2": {"is_settled": false, "nearest_atoms_Å": {"O": [2.14, 2.18, 2.22, 2.26, 2.35, 2.4]}, "guest_off_its_site_Å": 0.12, "largest_move_of_a_host_atom_Å": 0.36, "the_cell's_moment_μB": 0, "highest_filled_orbital": {"eV": -0.26, "percent_on_the_guest": 0}, "lowest_empty_orbital": {"eV": 4.15, "percent_on_the_guest": 0}}}}, "DD-RSH-CAM": {"moments_and_shares": "Hirshfeld's and Voronoi's, in our DFT code", "nearest_atoms_of_the_replaced_atom_Å": {"O": [2.0, 2.0, 2.01, 2.22, 2.22, 2.23]}, "by_charge": {"+2": {"is_settled": false, "nearest_atoms_Å": {"O": [2.11, 2.23, 2.23, 2.27, 2.34, 2.51]}, "guest_off_its_site_Å": 0.19, "largest_move_of_a_host_atom_Å": 1.81, "the_cell's_moment_μB": 0, "highest_filled_orbital": {"eV": -0.13, "percent_on_the_guest": 0}, "lowest_empty_orbital": {"eV": 2.98, "percent_on_the_guest": 1}}, "-2": {"is_settled": false, "nearest_atoms_Å": {"O": [2.14, 2.18, 2.22, 2.27, 2.37, 2.42]}, "guest_off_its_site_Å": 0.11, "largest_move_of_a_host_atom_Å": 0.37, "the_cell's_moment_μB": 0, "highest_filled_orbital": {"eV": -0.25, "percent_on_the_guest": 0}, "lowest_empty_orbital": {"eV": 4.81, "percent_on_the_guest": 1}}}}}, "structure": {"host": {"relaxed_in": "r²SCAN", "relaxed_by": "our DFT code", "cell": {"a": 5.734, "c": 14.243}, "sites": [["Pb", "3a", 0, 0, 0], ["Pb", "3a", 0, 0, 0.4975], ["Zr", "3a", 0, 0, 0.7297], ["Ti", "3a", 0, 0, 0.2297], ["O", "9b", 0.1667, 0.8333, 0.2936], ["O", "9b", 0.1768, 0.8232, 0.7988]], "starting_structure": "a calculated one from the Materials Project"}, "defect_in_r²SCAN": {"supercell_vectors_Å": [[5.734, -6.621, -4.748], [-2.867, 8.276, -4.748], [5.734, 6.621, 4.748]], "the_16_nearest_atoms_from_the_guest_by_charge_Å": {"+2, not settled": [["O", -1.65, -0.8, 1.05], ["O", 0.4, -1.54, -1.55], ["O", -0.28, 1.98, 1.02], ["O", 2.18, 0.64, -0.07], ["O", -1.35, 1.0, -1.59], ["O", 1.68, 1.28, -1.3], ["Pb", 0.0, 3.19, -1.03], ["Pb", -2.91, -1.45, -0.99], ["Pb", -2.72, 1.6, 1.25], ["Pb", 0.04, 0.11, -3.41], ["Pb", 0.16, 0.0, 3.6], ["Pb", 0.16, -3.38, 1.26], ["Pb", 3.01, -1.58, -1.24], ["Ti", -2.76, -1.54, 2.35], ["Pb", 3.04, 2.04, 1.48], ["Ti", 0.18, -3.1, -2.48]], "-2, not settled": [["O", 1.4, -1.25, 1.04], ["O", -0.23, 1.91, 1.01], ["O", -1.88, -0.68, 0.99], ["O", 1.47, 0.69, -1.56], ["O", -0.39, -1.72, -1.54], ["O", -1.53, 0.96, -1.53], ["Pb", -0.16, 0.03, -3.25], ["Pb", -2.8, -1.56, -0.97], ["Pb", -2.68, 1.57, 1.31], ["Pb", 2.78, -1.67, -0.92], ["Pb", -0.2, 3.28, -0.94], ["Pb", -0.04, -3.25, 1.37], ["Pb", 2.93, 1.71, 1.36], ["Pb", -0.05, 0.04, 3.79], ["Ti", 2.75, -1.64, 2.35], ["Ti", 2.76, 1.68, -2.43]]}}}, "notes": {"on all the methods": ["Charges from +2 to −2 were calculated, in a supercell of 60 atoms whose images lie 10.0 Å apart. There, at one mean-value k-point, away from Γ, VASP relaxed 26 defect structures with PBEsol, and then, with r²SCAN, the best at each charge that the defect held. A relaxation stops, often at its first step in the second functional, once it is predicted to gain under 4 meV more in the first or 8 meV in the second (16 after its first step), and that gain is counted. One that runs out of steps may have up to 50 meV left. The size correction (after Kumagai and Oba) uses a static permittivity of 30 to 177 by axis.", "At a charge of +2 and 0 at least one starting structure didn't settle, or moved atoms too far out for this cell, and is left out.", "This Cd has no valence electron left to give once the defect's charge is −2, so at +2 the further holes are on the host's atoms.", "Only the nearest neighbours are listed, so longer bonds may be left out.", "Every value leaves out spin–orbit coupling, which in r²SCAN narrows the host's gap by 0.03 eV (1%).", "The host was relaxed with its symmetry kept. On a coarser k-mesh that both codes took, VASP's gap with the supercell's PAW files differs from our DFT code's in HSE06 by −0.056 eV (−1.4%), and in DD-RSH-CAM by +0.013 eV (+0.3%). The conduction-band bottom is set by our DFT code's gap, so depths below it from VASP's cells would change by as much against VASP's own.", "DD-RSH-CAM's share of exact exchange comes from the electronic permittivity in r²SCAN, and wasn't made self-consistent. Fitted to the screening in the random-phase approximation on r²SCAN's bands, its inverse range is 1.40 Å⁻¹.", "The search can miss a lower structure. In the quickest 59 settled defects of a random sample, twelve further random starting structures at each charge that they held lowered the least energy at some Fermi level by over 0.1 eV in 8, in r²SCAN's first supercell, and by up to 1.3 eV (26% of that gap). This record's search had no such random structures.", "To scale any error here, 0.1 eV is 2.6% of this crystal's gap in HSE06. The tests and other runs of ours that the methods' notes cite mostly used earlier builds of the programs."], "on r²SCAN": ["The band edges are HSE06's, by our DFT code, 3.9 eV apart, with the top placed by VASP. Aligned by the mean electrostatic potential, HSE06's valence-band top lies 0.43 eV below r²SCAN's, and its conduction-band bottom 0.46 eV above r²SCAN's, whose gap is 2.99 eV with the supercell's settings. Unless it is said below, a deep level stays put while those edges move, so its depth changes by that edge's shift.", "The defect's levels aren't settled, since at a charge of +2 and 0 a rearrangement reached the far half of the cell. Started from the same rearrangement, the perfect supercell gains nothing that matters in PBEsol, so the rearrangement is the defect's own, and reaches too far for this cell.", "The study goes on without counting those runs of the defect, so none of the numbers below is settled. As the Fermi level rises through the gap, the defect's charge goes from +2 to −2. (+2/−2) isn't settled: at a charge of +1, its electron might trap itself in so polar a crystal, and no distortion that would trap it was calculated. Whatever that state's energy, the charges +2 and 0 cross 0.87 eV above the valence-band top and 3.01 eV below the conduction-band bottom. The charge of −2 may not be stable at all, since the state at a charge of +1 may lie lower.", "At a charge of −2, it has 6 O at 2.15 to 2.37 Å, where Zr had 6 O at 2.01 to 2.21 Å. At a charge of +2, it has 6 O at 2.11 to 2.48 Å, where Zr had 6 O at 2.01 to 2.21 Å, and one O atom has moved 1.8 Å off its site, and two O have formed a bond of 1.47 Å.", "Formation energy, not settled: −0.25 eV with the Fermi level in mid-gap (1.23 eV at the valence-band top and −4.13 eV at the conduction-band bottom), under the conditions of growth that favour the defect most, with chemical potentials, counted from the elements at 0 K, of −1.42 eV for Cd and −9.04 eV for Zr, in equilibrium with O₂ gas at 1000 K and 1 bar, solid CdO from the Materials Project and solid ZrO₂ from the Materials Project. Where the energy is below zero, the defect would form until it had moved the Fermi level. These energies put the crystal 31 meV per atom above its competing phases of other formulas, so it is taken as level with them, which narrows the chemical potentials' range or fixes them.", "At a charge of −1 the defect can capture an electron from the conduction-band bottom, which frees 3.55 eV. Its luminescence isn't settled, since its levels aren't, so these numbers are only for information. The atoms then move, by 3.8 amu^½ Å in mass-weighted distance, and give 0.82 eV to phonons, so the emission peaks at 2.73 eV. Of that relaxation, 0.31 eV is the correction for the cell's size, mostly for the ions' polarisation beyond it. The motion and its forces are only those within the cell. By the forces that set off that motion, the phonons' mean energy is 53 meV, and so the Huang–Rhys factor is 15. That makes the band 0.49 eV wide at half its height in the cold, and 0.56 eV at 300 K. The two states' parabolas cross 2.3 eV up, which is the classical barrier to capture without light. Any error in HSE06's gap passes into these energies. This capture is at the level (−1/−2), 0.33 eV above the valence-band top and 3.55 eV below the conduction-band bottom. That isn't among the levels above, since the state at a charge of −1 misses being stable by 0.27 eV where it comes nearest. In that state the hole traps itself. It is shared by two O, which close from 2.60 to 2.36 Å and hold 40% and 28% of its orbital.", "These further numbers aren't settled. States at a charge of +2 and 0 aren't counted, since a rearrangement reached the far half of the cell. A state at a charge of +1 isn't counted, since this method can't put a further, loosely held hole on the same footing as the trapped first one. If they are counted, then by r²SCAN's own states, at +2, +1, 0, −1 and −2, without the trapped one, (+2/−2) lies 0.78 eV above the valence-band top, the metastable (+2/+1) lies 1.82 eV above the valence-band top and the uncounted state at a charge of 0 misses being stable by 0.27 eV.", "The chemical potentials rest on energies at 0 K in r²SCAN, by our DFT code, of the elements, the host and any competing phases, each relaxed within its symmetry and searched for lower magnetic states in small cells. Those phases were picked from lists of known and predicted crystals by earlier calculations and learned potentials' estimates, so one may have been missed. Unmeasured cells that seem to be only the host with a little of the guest weren't counted."], "on HSE06": ["The defect's levels aren't settled, since at a charge of +2 and 0 a rearrangement reached the far half of the cell. Started from the same rearrangement, the perfect supercell gains nothing that matters in PBEsol, so the rearrangement is the defect's own, and reaches too far for this cell. The study goes on without counting those runs of the defect, so none of the numbers below is settled.", "Our DFT code then relaxed the perfect cell and nine of the defect's structures in HSE06, on the same lattice. The perfect cell's atoms moved by up to 0.04 Å, which gained 0.07 eV, and the defect's structures were given the same moves beforehand. The valence-band top and the gap of 3.92 eV are HSE06's by our DFT code for the crystal's own cell, whose atoms were relaxed likewise, but on a k-mesh and with its symmetry kept. That widened the gap by 0.04 eV.", "At each structure's end our DFT code searched for a lower electronic state, with the net spin free. The atoms were held in that search, so it can miss a state that is lower only once they have moved. For the states that count it found none more than 0.03 eV lower.", "At a charge of −1 the defect was also relaxed from the structure and spin that it has in DD-RSH-CAM, which gave no clearly lower state that it holds tightly.", "As the Fermi level rises through the gap, the defect's charge goes from +2 to −2. (+2/−2) lies 0.61 eV above the valence-band top and 3.31 eV below the conduction-band bottom. It takes more than one electron at once (negative U), and there the charge +1 lies 0.26 eV higher, 0 lies 0.37 eV higher and −1 lies 0.53 eV higher.", "Counting from the valence-band top, the study from r²SCAN's energies, in HSE06's gap of 3.88 eV on r²SCAN's structure, has (+2/−2) unsettled at 0.60 eV.", "At a charge of −2, it has 6 O at 2.14 to 2.40 Å, where Zr had 6 O at 2.00 to 2.23 Å. At a charge of +2, it has 6 O at 2.11 to 2.48 Å, where Zr had 6 O at 2.00 to 2.23 Å, and one O atom has moved 1.8 Å off its site, and two O have formed a bond of 1.43 Å.", "The defect's own relaxation in HSE06 gained 0.14 eV at +2, 0.24 eV at +1, 0.11 eV at 0, 0.13 eV at −1 and 0.11 eV at −2.", "At a charge of +2 the defect can capture an electron from the conduction-band bottom, which frees 3.05 eV. Its luminescence isn't settled, since its levels aren't, so these numbers are only for information. The atoms then move, by 10.9 amu^½ Å in mass-weighted distance, and give 1.55 eV to phonons, so the emission peaks at 1.50 eV. Of that relaxation, 0.15 eV is the correction for the cell's size, mostly for the ions' polarisation beyond it. The motion and its forces are only those within the cell. By the forces that set off that motion, the phonons' mean energy is 45 meV, and so the Huang–Rhys factor is 35. That makes the band 0.62 eV wide at half its height in the cold, and 0.74 eV at 300 K. The two states' parabolas cross 0.36 eV up, which is the classical barrier to capture without light. Any error in HSE06's gap passes into these energies. This capture is at the level (+2/+1), 0.87 eV above the valence-band top and 3.05 eV below the conduction-band bottom. That isn't among the levels above, since the state at a charge of +1 misses being stable by 0.26 eV where it comes nearest. In that state, with one unpaired electron and 80% of the atoms' spin on two O, it has 5 O at 2.06 to 2.28 Å, where Zr had 6 O at 2.00 to 2.23 Å (of which 1 O is now 2.61 Å away), and lies 0.3 Å off the site, and one O atom has moved 1.8 Å off its site, and two O have formed a bond of 1.31 Å.", "These further numbers aren't settled. States at a charge of +2 and 0 aren't counted, since a rearrangement reached the far half of the cell before the hybrid's own relaxation. If they are counted, then by HSE06's own states, at +2, +1, 0, −1 and −2, (+2/−2) lies 0.71 eV above the valence-band top, and the uncounted state at a charge of 0 misses being stable by 0.37 eV."], "on DD-RSH-CAM": ["The defect's levels aren't settled, since at a charge of +2 and 0 a rearrangement reached the far half of the cell. Started from the same rearrangement, the perfect supercell gains nothing that matters in PBEsol, so the rearrangement is the defect's own, and reaches too far for this cell. The study goes on without counting those runs of the defect, so none of the numbers below is settled.", "Our DFT code then relaxed the perfect cell and eight of the defect's structures in DD-RSH-CAM, on the same lattice. The perfect cell's atoms moved by up to 0.06 Å, which gained 0.17 eV, and the defect's structures were given the same moves beforehand. The valence-band top and the gap of 4.42 eV are DD-RSH-CAM's by our DFT code for the crystal's own cell, whose atoms were relaxed likewise, but on a k-mesh and with its symmetry kept. That widened the gap by 0.05 eV. DD-RSH-CAM's share of exact exchange falls from 100% at short range to 16% at long range, which is the inverse of the crystal's electronic permittivity, and is half way between at 0.3 Å. Where a band edge is made of d levels whose shell isn't full, DD-RSH-CAM's gap can be far too wide: by 1 to 3 eV in the monoxides from MnO to NiO (Liu et al., 2020, J. Phys.: Condens. Matter 32, 015502). In our tests it is 0.7 eV too wide in TiO₂, whose shell is empty, and in LiCoO₂, whose cobalt has no moment, it is 6.5 eV where HSE06 gives 4.2.", "At each structure's end our DFT code searched for a lower electronic state, with the net spin free. The atoms were held in that search, so it can miss a state that is lower only once they have moved. For the states that count it found none more than 0.03 eV lower.", "As the Fermi level rises through the gap, the defect's charge goes from +2 to −2. (+2/−2) lies 0.86 eV above the valence-band top and 3.55 eV below the conduction-band bottom. It takes more than one electron at once (negative U), and there the charge +1 lies 0.02 eV higher, 0 lies 0.32 eV higher and −1 lies 0.29 eV higher.", "Counting from the valence-band top, the study from r²SCAN's energies, in HSE06's gap of 3.9 eV, has (+2/−2) unsettled at 0.60 eV.", "At a charge of −2, it has 6 O at 2.14 to 2.42 Å, where Zr had 6 O at 1.99 to 2.24 Å. At a charge of +2, it has 6 O at 2.11 to 2.51 Å, where Zr had 6 O at 1.99 to 2.24 Å, and one O atom has moved 1.8 Å off its site, and two O have formed a bond of 1.41 Å.", "The defect's own relaxation in DD-RSH-CAM gained 0.33 eV at +2, 0.45 eV at +1, 0.23 eV at 0, 0.43 eV at −1 and 0.25 eV at −2.", "At a charge of +2 the defect can capture an electron from the conduction-band bottom, which frees 3.53 eV. Its luminescence isn't settled, since its levels aren't, so these numbers are only for information. The atoms then move, by 10.7 amu^½ Å in mass-weighted distance, and give 1.90 eV to phonons, so the emission peaks at 1.63 eV. Of that relaxation, 0.15 eV is the correction for the cell's size, mostly for the ions' polarisation beyond it. The motion and its forces are only those within the cell. By the forces that set off that motion, the phonons' mean energy is 43 meV, and so the Huang–Rhys factor is 45. That makes the band 0.67 eV wide at half its height in the cold, and 0.81 eV at 300 K. The two states' parabolas cross 0.35 eV up, which is the classical barrier to capture without light. Any error in DD-RSH-CAM's gap passes into these energies. This capture is at the level (+2/+1), 0.88 eV above the valence-band top and 3.53 eV below the conduction-band bottom. That isn't among the levels above, since the state at a charge of +1 misses being stable by 0.02 eV where it comes nearest. In that state, with one unpaired electron and 85% of the atoms' spin on two O, it has 5 O at 2.06 to 2.27 Å, where Zr had 6 O at 1.99 to 2.24 Å (of which 1 O is now 2.65 Å away), and lies 0.3 Å off the site, and one O atom has moved 1.9 Å off its site, and two O have formed a bond of 1.29 Å.", "These further numbers aren't settled. States at a charge of +2 and 0 aren't counted, since a rearrangement reached the far half of the cell before the hybrid's own relaxation. If they are counted, then by DD-RSH-CAM's own states, at +2, +1, 0, −1 and −2, (+2/−2) lies 0.88 eV above the valence-band top, and the uncounted state at a charge of 0 misses being stable by 0.41 eV."]}, "run_times": ["HSE06 single point, with a search for lower states, in our DFT code, 2 runs (60 atoms): 232 to 516 s each on 8 vCPUs (AMD EPYC, Intel Xeon).", "HSE06 relaxation, with a search for lower states, in our DFT code, 11 runs (60 atoms): 218 to 2,373 s each on 8 vCPUs (AMD EPYC, Intel Xeon).", "HSE06 band edges of the host in our DFT code (10 atoms): 26 s on 16 vCPUs (AMD EPYC).", "HSE06 relaxation of the host's own cell in our DFT code (10 atoms): 149 s on 8 vCPUs (Intel Xeon).", "HSE06 band edges of the host in our DFT code (10 atoms): 80 s on 8 vCPUs (Intel Xeon).", "DD-RSH-CAM single point, with a search for lower states, in our DFT code, 2 runs (60 atoms): 562 to 728 s each on 8 vCPUs (AMD EPYC).", "DD-RSH-CAM relaxation, with a search for lower states, in our DFT code, 10 runs (60 atoms): 348 to 4,332 s each on 8 vCPUs (AMD EPYC, Intel Xeon).", "DD-RSH-CAM band edges of the host in our DFT code (10 atoms): 46 s on 16 vCPUs (AMD EPYC).", "DD-RSH-CAM relaxation of the host's own cell in our DFT code (10 atoms): 126 s on 8 vCPUs (AMD EPYC).", "DD-RSH-CAM band edges of the host in our DFT code (10 atoms): 94 s on 8 vCPUs (AMD EPYC)."]}